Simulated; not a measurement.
{"material": "amorphous Al₀.₉In₀.₁O₁.₅ on GaN", "family": "amorphous insulators on GaN and silicon carbide", "design": {"channel": "GaN", "host": "Al", "guest": "In", "share": 0.1, "nitrogen": 0}, "what": "one periodic stack of amorphous Al₀.₉In₀.₁O₁.₅ and GaN(0001), with two interfaces", "formula": "Al45Ga120In5H18N120O84", "method": "Quenched from the melt with the learned potential PET-MAD, and partly relaxed in r²SCAN with the channel's inner planes held. The barriers use this stack's line-up, HSE06 edges for the channel, and dielectric-dependent PBE0 edges for the vibrating glass. The channel is two mirrored halves, whose backs are capped with hydrogen and face each other across a gap.", "check_against_measurements": {"summary": "Barriers for holes were compared with 18 photoemission values from three groups, mostly of simple oxides on GaN. A change of insulator within one group's values was 0.63 eV off, against 1.03 eV for predicting no change, but among the metal oxides alone it was hardly better than predicting no change. Barriers for electrons failed the same check (1.6 eV off, no better than no change), and oxynitrides, the interface's own dipole and the other properties are unchecked.", "properties": {"barrier for holes": {"bar": "missed, with an error in a change of 0.63 eV, where 0.5 was allowed and predicting no change gives 1.03", "least_change_taken_as_resolved": "0.65 eV"}}, "failed": {"barrier for electrons": "an error in a change of 1.63 eV, against a bar of 0.50 and 1.60 for predicting no change"}}, "known_limit": "Against 12 measured cases on GaN and SiC, ten of this method's conduction edges were within about 0.8 eV, as often high as low. MgO's was about 3 eV too low, and that of an oxide of Al and Ti 1.5 eV too high. So a change in the barrier for electrons between insulators was no better than predicting none.", "caveats": ["By our own rule, a cell is partly crystallised if its cations' strongest Bragg peak is over half a perfect crystal's. Glassy ones have 0.15 to 0.4 of it, and some lie between.", "The hybrid's gaps of these glasses can miss those of real films by about 2 eV either way. Silica's is 9.9 eV against a measured 8.9 (Afanas'ev and Stesmans, 2000), and MgO's barriers on GaN are 2.3 eV for holes and 0.1 for electrons, against a measured 1.2 and 2.8 (Supardan and colleagues, 2019)."], "against_photoemission": "This very pair wasn't compared. In the check's Al₂O₃ on GaN, the insulator's conduction edge over the channel's valence edge is 0.13 eV above the median of 3 series of measurements (whose values span 0.8 eV), and the barrier for holes is within 0.1 eV of the median of 2 series of measurements (whose values span 0.8 eV). This design may miss by another amount.", "quench_ps": 13.8, "partly_crystallised": false, "strongest_bragg_peak_of_the_cations": 0.187, "barriers_ev": {"electrons": 0.938, "holes": 1.959}, "r2scan_gap_at_one_k_point_ev": 2.385, "largest_force_left_ev_angstrom": 0.12, "structure_from_learned_potential": {"lattice_angstrom": [[9.567, 5.524, 0.0], [-9.567, 5.524, 0.0], [0.0, 0.0, 45.316]], "sites_fractional": [["Ga", 0.998, 0.4937, 0.6157], ["Ga", 0.17, 0.8316, 0.6151], ["Ga", 0.0039, 0.9908, 0.6203], ["Ga", 0.1607, 0.3262, 0.6184], ["Ga", 0.33, 0.6575, 0.6204], ["Ga", 0.3428, 0.1639, 0.6204], ["Ga", 0.4992, 0.5041, 0.6217], ["Ga", 0.6709, 0.8317, 0.6189], ["Ga", 0.5062, 0.9981, 0.6209], ["Ga", 0.6674, 0.3305, 0.6175], ["Ga", 0.8354, 0.6648, 0.6166], ["Ga", 0.8374, 0.1632, 0.6216], ["N", 0.1679, 0.6614, 0.6037], ["N", 0.341, 0.999, 0.6046], ["N", 0.1709, 0.1605, 0.607], ["N", 0.3297, 0.4932, 0.6052], ["N", 0.4993, 0.8272, 0.6068], ["N", 0.5016, 0.3369, 0.6062], ["N", 0.6665, 0.6639, 0.6049], ["N", 0.8392, 0.9978, 0.6056], ["N", 0.6714, 0.1646, 0.6051], ["N", 0.8318, 0.4967, 0.6035], ["N", 0.0018, 0.8291, 0.603], ["N", 0.9959, 0.3267, 0.6038], ["Ga", 0.1674, 0.6658, 0.5612], ["Ga", 0.3356, 0.0009, 0.5618], ["Ga", 0.1673, 0.1653, 0.5628], ["Ga", 0.3331, 0.4994, 0.5623], ["Ga", 0.4995, 0.8326, 0.5628], ["Ga", 0.4999, 0.3346, 0.5626], ["Ga", 0.6657, 0.6659, 0.5619], ["Ga", 0.8345, 0.0002, 0.5625], ["Ga", 0.6679, 0.1661, 0.5622], ["Ga", 0.8328, 0.4995, 0.5609], ["Ga", 0.9999, 0.8334, 0.5608], ["Ga", 0.9988, 0.3314, 0.5613], ["N", 0.0, 0.5, 0.5477], ["N", 0.1667, 0.8333, 0.5477], ["N", 0.0, 0.0, 0.5477], ["N", 0.1667, 0.3333, 0.5477], ["N", 0.3333, 0.6667, 0.5477], ["N", 0.3333, 0.1667, 0.5477], ["N", 0.5, 0.5, 0.5477], ["N", 0.6667, 0.8333, 0.5477], ["N", 0.5, 0.0, 0.5477], ["N", 0.6667, 0.3333, 0.5477], ["N", 0.8333, 0.6667, 0.5477], ["N", 0.8333, 0.1667, 0.5477], ["Ga", 0.0, 0.5, 0.5045], ["Ga", 0.1667, 0.8333, 0.5045], ["Ga", 0.0, 0.0, 0.5045], ["Ga", 0.1667, 0.3333, 0.5045], ["Ga", 0.3333, 0.6667, 0.5045], ["Ga", 0.3333, 0.1667, 0.5045], ["Ga", 0.5, 0.5, 0.5045], ["Ga", 0.6667, 0.8333, 0.5045], ["Ga", 0.5, 0.0, 0.5045], ["Ga", 0.6667, 0.3333, 0.5045], ["Ga", 0.8333, 0.6667, 0.5045], ["Ga", 0.8333, 0.1667, 0.5045], ["N", 0.1667, 0.6667, 0.4904], ["N", 0.3333, 1.0, 0.4904], ["N", 0.1667, 0.1667, 0.4904], ["N", 0.3333, 0.5, 0.4904], ["N", 0.5, 0.8333, 0.4904], ["N", 0.5, 0.3333, 0.4904], ["N", 0.6667, 0.6667, 0.4904], ["N", 0.8333, 1.0, 0.4904], ["N", 0.6667, 0.1667, 0.4904], ["N", 0.8333, 0.5, 0.4904], ["N", 0.0, 0.8333, 0.4904], ["N", 1.0, 0.3333, 0.4904], ["Ga", 0.1667, 0.6667, 0.4472], ["Ga", 0.3333, 1.0, 0.4472], ["Ga", 0.1667, 0.1667, 0.4472], ["Ga", 0.3333, 0.5, 0.4472], ["Ga", 0.5, 0.8333, 0.4472], ["Ga", 0.5, 0.3333, 0.4472], ["Ga", 0.6667, 0.6667, 0.4472], ["Ga", 0.8333, 1.0, 0.4472], ["Ga", 0.6667, 0.1667, 0.4472], ["Ga", 0.8333, 0.5, 0.4472], ["Ga", 0.0, 0.8333, 0.4472], ["Ga", 1.0, 0.3333, 0.4472], ["N", 0.0, 0.5, 0.4331], ["N", 0.1667, 0.8333, 0.4331], ["N", 0.0, 0.0, 0.4331], ["N", 0.1667, 0.3333, 0.4331], ["N", 0.3333, 0.6667, 0.4331], ["N", 0.3333, 0.1667, 0.4331], ["N", 0.5, 0.5, 0.4331], ["N", 0.6667, 0.8333, 0.4331], ["N", 0.5, 0.0, 0.4331], ["N", 0.6667, 0.3333, 0.4331], ["N", 0.8333, 0.6667, 0.4331], ["N", 0.8333, 0.1667, 0.4331], ["Ga", 0.0, 0.5, 0.3899], ["Ga", 0.1667, 0.8333, 0.3899], ["Ga", 0.0, 0.0, 0.3899], ["Ga", 0.1667, 0.3333, 0.3899], ["Ga", 0.3333, 0.6667, 0.3899], ["Ga", 0.3333, 0.1667, 0.3899], ["Ga", 0.5, 0.5, 0.3899], ["Ga", 0.6667, 0.8333, 0.3899], ["Ga", 0.5, 0.0, 0.3899], ["Ga", 0.6667, 0.3333, 0.3899], ["Ga", 0.8333, 0.6667, 0.3899], ["Ga", 0.8333, 0.1667, 0.3899], ["N", 0.1667, 0.6667, 0.3758], ["N", 0.3333, 1.0, 0.3758], ["N", 0.1667, 0.1667, 0.3758], ["N", 0.3333, 0.5, 0.3758], ["N", 0.5, 0.8333, 0.3758], ["N", 0.5, 0.3333, 0.3758], ["N", 0.6667, 0.6667, 0.3758], ["N", 0.8333, 1.0, 0.3758], ["N", 0.6667, 0.1667, 0.3758], ["N", 0.8333, 0.5, 0.3758], ["N", 0.0, 0.8333, 0.3758], ["N", 1.0, 0.3333, 0.3758], ["H", 0.3333, 1.0, 0.3533], ["H", 0.1667, 0.1667, 0.3533], ["H", 0.3333, 0.5, 0.3533], ["H", 0.5, 0.8333, 0.3533], ["H", 0.6667, 0.6667, 0.3533], ["H", 0.6667, 0.1667, 0.3533], ["H", 0.8333, 0.5, 0.3533], ["H", 0.0, 0.8333, 0.3533], ["H", 1.0, 0.3333, 0.3533], ["Ga", 0.0006, 0.5004, 0.0019], ["Ga", 0.1684, 0.834, 0.0002], ["Ga", 0.0053, 0.0024, 0.0], ["Ga", 0.1707, 0.3364, 0.0001], ["Ga", 0.33, 0.6603, 0.9992], ["Ga", 0.3397, 0.1674, 0.9988], ["Ga", 0.5055, 0.5008, 0.9987], ["Ga", 0.6716, 0.8321, 0.0006], ["Ga", 0.4996, 0.9944, 0.0003], ["Ga", 0.6668, 0.3318, 0.0007], ["Ga", 0.8331, 0.6611, 0.0], ["Ga", 0.8343, 0.1633, 0.0025], ["N", 0.1698, 0.6695, 0.0148], ["N", 0.3358, 0.9996, 0.0141], ["N", 0.173, 0.1695, 0.0137], ["N", 0.338, 0.4996, 0.0135], ["N", 0.5, 0.8277, 0.0134], ["N", 0.4996, 0.3335, 0.0142], ["N", 0.6697, 0.6658, 0.0144], ["N", 0.8373, 0.9968, 0.0152], ["N", 0.6658, 0.1627, 0.0139], ["N", 0.8325, 0.4956, 0.0154], ["N", 0.0004, 0.8324, 0.0132], ["N", 0.0015, 0.3326, 0.0148], ["Ga", 0.1677, 0.6677, 0.0575], ["Ga", 0.3336, 0.0002, 0.0572], ["Ga", 0.168, 0.1674, 0.0569], ["Ga", 0.3344, 0.5002, 0.0569], ["Ga", 0.4997, 0.8322, 0.0569], ["Ga", 0.4994, 0.3335, 0.0571], ["Ga", 0.667, 0.6662, 0.0572], ["Ga", 0.834, 0.9989, 0.0578], ["Ga", 0.6664, 0.1664, 0.0573], ["Ga", 0.8331, 0.4995, 0.0577], ["Ga", 0.9999, 0.8331, 0.0569], ["Ga", 0.0007, 0.3336, 0.0576], ["N", 0.0, 0.5, 0.0714], ["N", 0.1667, 0.8333, 0.0714], ["N", 0.0, 0.0, 0.0714], ["N", 0.1667, 0.3333, 0.0714], ["N", 0.3333, 0.6667, 0.0714], ["N", 0.3333, 0.1667, 0.0714], ["N", 0.5, 0.5, 0.0714], ["N", 0.6667, 0.8333, 0.0714], ["N", 0.5, 0.0, 0.0714], ["N", 0.6667, 0.3333, 0.0714], ["N", 0.8333, 0.6667, 0.0714], ["N", 0.8333, 0.1667, 0.0714], ["Ga", 0.0, 0.5, 0.1146], ["Ga", 0.1667, 0.8333, 0.1146], ["Ga", 0.0, 0.0, 0.1146], ["Ga", 0.1667, 0.3333, 0.1146], ["Ga", 0.3333, 0.6667, 0.1146], ["Ga", 0.3333, 0.1667, 0.1146], ["Ga", 0.5, 0.5, 0.1146], ["Ga", 0.6667, 0.8333, 0.1146], ["Ga", 0.5, 0.0, 0.1146], ["Ga", 0.6667, 0.3333, 0.1146], ["Ga", 0.8333, 0.6667, 0.1146], ["Ga", 0.8333, 0.1667, 0.1146], ["N", 0.1667, 0.6667, 0.1288], ["N", 0.3333, 1.0, 0.1288], ["N", 0.1667, 0.1667, 0.1288], ["N", 0.3333, 0.5, 0.1288], ["N", 0.5, 0.8333, 0.1288], ["N", 0.5, 0.3333, 0.1288], ["N", 0.6667, 0.6667, 0.1288], ["N", 0.8333, 1.0, 0.1288], ["N", 0.6667, 0.1667, 0.1288], ["N", 0.8333, 0.5, 0.1288], ["N", 0.0, 0.8333, 0.1288], ["N", 1.0, 0.3333, 0.1288], ["Ga", 0.1667, 0.6667, 0.1719], ["Ga", 0.3333, 1.0, 0.1719], ["Ga", 0.1667, 0.1667, 0.1719], ["Ga", 0.3333, 0.5, 0.1719], ["Ga", 0.5, 0.8333, 0.1719], ["Ga", 0.5, 0.3333, 0.1719], ["Ga", 0.6667, 0.6667, 0.1719], ["Ga", 0.8333, 1.0, 0.1719], ["Ga", 0.6667, 0.1667, 0.1719], ["Ga", 0.8333, 0.5, 0.1719], ["Ga", 0.0, 0.8333, 0.1719], ["Ga", 1.0, 0.3333, 0.1719], ["N", 0.0, 0.5, 0.1861], ["N", 0.1667, 0.8333, 0.1861], ["N", 0.0, 0.0, 0.1861], ["N", 0.1667, 0.3333, 0.1861], ["N", 0.3333, 0.6667, 0.1861], ["N", 0.3333, 0.1667, 0.1861], ["N", 0.5, 0.5, 0.1861], ["N", 0.6667, 0.8333, 0.1861], ["N", 0.5, 0.0, 0.1861], ["N", 0.6667, 0.3333, 0.1861], ["N", 0.8333, 0.6667, 0.1861], ["N", 0.8333, 0.1667, 0.1861], ["Ga", 0.0, 0.5, 0.2292], ["Ga", 0.1667, 0.8333, 0.2292], ["Ga", 0.0, 0.0, 0.2292], ["Ga", 0.1667, 0.3333, 0.2292], ["Ga", 0.3333, 0.6667, 0.2292], ["Ga", 0.3333, 0.1667, 0.2292], ["Ga", 0.5, 0.5, 0.2292], ["Ga", 0.6667, 0.8333, 0.2292], ["Ga", 0.5, 0.0, 0.2292], ["Ga", 0.6667, 0.3333, 0.2292], ["Ga", 0.8333, 0.6667, 0.2292], ["Ga", 0.8333, 0.1667, 0.2292], ["N", 0.1667, 0.6667, 0.2434], ["N", 0.3333, 1.0, 0.2434], ["N", 0.1667, 0.1667, 0.2434], ["N", 0.3333, 0.5, 0.2434], ["N", 0.5, 0.8333, 0.2434], ["N", 0.5, 0.3333, 0.2434], ["N", 0.6667, 0.6667, 0.2434], ["N", 0.8333, 1.0, 0.2434], ["N", 0.6667, 0.1667, 0.2434], ["N", 0.8333, 0.5, 0.2434], ["N", 0.0, 0.8333, 0.2434], ["N", 1.0, 0.3333, 0.2434], ["H", 0.3333, 1.0, 0.2659], ["H", 0.1667, 0.1667, 0.2659], ["H", 0.3333, 0.5, 0.2659], ["H", 0.5, 0.8333, 0.2659], ["H", 0.6667, 0.6667, 0.2659], ["H", 0.6667, 0.1667, 0.2659], ["H", 0.8333, 0.5, 0.2659], ["H", 0.0, 0.8333, 0.2659], ["H", 1.0, 0.3333, 0.2659], ["O", 0.3679, 0.2115, 0.8613], ["O", 0.4764, 0.2304, 0.7106], ["O", 0.8985, 0.2995, 0.8716], ["O", 0.8218, 0.5106, 0.7093], ["O", 0.6152, 0.4933, 0.8521], ["O", 0.4098, 0.5753, 0.7138], ["Al", 0.0082, 0.1879, 0.6876], ["O", 0.6337, 0.3264, 0.9612], ["O", 0.1771, 0.0373, 0.9031], ["O", 0.0014, 0.9371, 0.6599], ["Al", 0.4947, 0.3097, 0.7457], ["O", 0.6421, 0.9744, 0.8864], ["O", 0.4408, 0.0024, 0.854], ["O", 0.3928, 0.1562, 0.6595], ["Al", 0.0662, 0.6937, 0.882], ["Al", 0.7405, 0.595, 0.7246], ["Al", 0.8424, 0.7187, 0.8916], ["O", 0.3388, 0.3058, 0.7576], ["Al", 0.6723, 0.4825, 0.9377], ["O", 0.0843, 0.6923, 0.7012], ["O", 0.1922, 0.8536, 0.8651], ["O", 0.5345, 0.3416, 0.9133], ["Al", 0.7869, 0.562, 0.8326], ["O", 0.1713, 0.8152, 0.6551], ["O", 0.1708, 0.747, 0.7534], ["Al", 0.8154, 0.3281, 0.9044], ["O", 0.5774, 0.8558, 0.7054], ["Al", 0.135, 0.4913, 0.9382], ["O", 0.1469, 0.3435, 0.9593], ["O", 0.2716, 0.0438, 0.7679], ["O", 0.6547, 0.2681, 0.8711], ["O", 0.4987, 0.7419, 0.9151], ["Al", 0.5386, 0.7955, 0.8783], ["O", 0.0203, 0.0579, 0.759], ["O", 0.6763, 0.1517, 0.7054], ["O", 0.9735, 0.1221, 0.91], ["O", 0.8259, 0.4836, 0.9171], ["In", 0.4133, 0.5299, 0.7593], ["O", 0.6138, 0.2581, 0.7612], ["O", 0.8288, 0.6258, 0.9605], ["O", 0.8928, 0.8867, 0.8728], ["Al", 0.5111, 0.1898, 0.9361], ["Al", 0.3162, 0.8274, 0.8431], ["O", 0.629, 0.7543, 0.8511], ["O", 0.8705, 0.018, 0.705], ["Al", 0.1779, 0.0109, 0.9427], ["O", 0.8637, 0.4538, 0.8218], ["O", 0.8619, 0.6528, 0.7556], ["Al", 0.8328, 0.8117, 0.6769], ["In", 0.6739, 0.9957, 0.9354], ["Al", 0.027, 0.2116, 0.8162], ["O", 0.8259, 0.7428, 0.8179], ["O", 0.9624, 0.4671, 0.7527], ["O", 0.6696, 0.1752, 0.9197], ["O", 0.3722, 0.7183, 0.8621], ["Al", 0.2605, 0.6801, 0.7758], ["Al", 0.9686, 0.6273, 0.939], ["O", 0.2691, 0.7483, 0.8099], ["O", 0.4534, 0.97, 0.7411], ["O", 0.993, 0.7605, 0.9118], ["O", 0.0936, 0.3812, 0.8315], ["Al", 0.0353, 0.2875, 0.8902], ["Al", 0.5462, 0.3393, 0.8745], ["Al", 0.6189, 0.1246, 0.7418], ["Al", 0.8081, 0.8673, 0.838], ["Al", 0.5349, 0.5807, 0.8336], ["Al", 0.9116, 0.929, 0.7328], ["O", 0.9558, 0.2314, 0.781], ["O", 0.2072, 0.4978, 0.7687], ["Al", 0.0039, 0.184, 0.9465], ["O", 0.287, 0.632, 0.661], ["O", 0.6906, 0.8343, 0.6599], ["O", 0.9731, 0.3396, 0.9231], ["O", 0.7802, 0.8458, 0.7622], ["O", 0.0594, 0.323, 0.716], ["Al", 0.3082, 0.1457, 0.6934], ["O", 0.4781, 0.5412, 0.6607], ["O", 0.6951, 0.0296, 0.7589], ["O", 0.2994, 0.6336, 0.9585], ["O", 0.8726, 0.0268, 0.8168], ["O", 0.986, 0.512, 0.6565], ["Al", 0.2665, 0.2754, 0.844], ["Al", 0.1992, 0.1467, 0.7724], ["Al", 0.848, 0.0352, 0.7761], ["O", 0.103, 0.5807, 0.8599], ["O", 0.5411, 0.5262, 0.9583], ["O", 0.3449, 0.1408, 0.9573], ["Al", 0.241, 0.5318, 0.8603], ["O", 0.4955, 0.9805, 0.9587], ["Al", 0.3084, 0.0306, 0.8773], ["O", 0.1897, 0.2018, 0.6949], ["O", 0.1151, 0.3166, 0.6574], ["O", 0.2005, 0.4395, 0.8943], ["O", 0.9516, 0.8278, 0.7094], ["Al", 0.0491, 0.3678, 0.7527], ["O", 0.6984, 0.6963, 0.7027], ["O", 0.0488, 0.0455, 0.959], ["O", 0.8418, 0.1286, 0.9629], ["O", 0.1689, 0.8537, 0.9581], ["O", 0.6938, 0.5066, 0.7981], ["O", 0.1841, 0.2041, 0.809], ["Al", 0.2769, 0.9289, 0.7435], ["In", 0.2731, 0.4288, 0.6864], ["Al", 0.5459, 0.6894, 0.688], ["O", 0.3573, 0.4649, 0.8446], ["Al", 0.575, 0.0901, 0.8818], ["O", 0.676, 0.83, 0.9592], ["Al", 0.9723, 0.4277, 0.8439], ["O", 0.5881, 0.494, 0.7442], ["O", 0.095, 0.1851, 0.8615], ["Al", 0.8315, 0.5014, 0.6715], ["Al", 0.9987, 0.6297, 0.7356], ["O", 0.6896, 0.6412, 0.9124], ["O", 0.6859, 0.3416, 0.6591], ["In", 0.3254, 0.8114, 0.9358], ["O", 0.0208, 0.5298, 0.9624], ["Al", 0.1465, 0.6538, 0.6696], ["Al", 0.7368, 0.6767, 0.7828], ["In", 0.7954, 0.422, 0.7783], ["Al", 0.5656, 0.1832, 0.6791], ["O", 0.5587, 0.0312, 0.6602], ["Al", 0.0922, 0.855, 0.6854], ["O", 0.4322, 0.733, 0.7633], ["O", 0.8498, 0.1392, 0.6619], ["Al", 0.5437, 0.8715, 0.7426], ["O", 0.8333, 0.6568, 0.6579], ["O", 0.8923, 0.6353, 0.8646], ["O", 0.1386, 0.6489, 0.9158], ["O", 0.5547, 0.6233, 0.796], ["Al", 0.5859, 0.6774, 0.9371], ["O", 0.4168, 0.0399, 0.908], ["Al", 0.0354, 0.0406, 0.8867], ["Al", 0.698, 0.0142, 0.6839], ["O", 0.2343, 0.9743, 0.7076]]}, "structure_after_r2scan": {"lattice_angstrom": [[9.567, 5.524, 0.0], [-9.567, 5.524, 0.0], [0.0, 0.0, 45.316]], "sites_fractional": [["Ga", 0.9964, 0.496, 0.6162], ["Ga", 0.169, 0.8345, 0.6154], ["Ga", 0.002, 0.9932, 0.6202], ["Ga", 0.1594, 0.3286, 0.6184], ["Ga", 0.3277, 0.6594, 0.6208], ["Ga", 0.3407, 0.1664, 0.6203], ["Ga", 0.4979, 0.5073, 0.6219], ["Ga", 0.669, 0.8344, 0.6189], ["Ga", 0.5051, 0.0012, 0.6211], ["Ga", 0.666, 0.3328, 0.6177], ["Ga", 0.8341, 0.6673, 0.6166], ["Ga", 0.8361, 0.166, 0.6214], ["N", 0.1661, 0.6637, 0.604], ["N", 0.3401, 0.0017, 0.6048], ["N", 0.1693, 0.1629, 0.607], ["N", 0.3283, 0.4957, 0.6052], ["N", 0.4974, 0.8295, 0.607], ["N", 0.5004, 0.3394, 0.6063], ["N", 0.6655, 0.6667, 0.6049], ["N", 0.8377, 0.0004, 0.6056], ["N", 0.6702, 0.1672, 0.6052], ["N", 0.8307, 0.499, 0.6037], ["N", 0.0008, 0.8313, 0.603], ["N", 0.9947, 0.3297, 0.6039], ["Ga", 0.1673, 0.666, 0.5614], ["Ga", 0.3356, 0.0012, 0.5619], ["Ga", 0.1672, 0.1657, 0.5628], ["Ga", 0.3329, 0.4996, 0.5624], ["Ga", 0.4992, 0.8328, 0.5629], ["Ga", 0.4998, 0.335, 0.5627], ["Ga", 0.6656, 0.6662, 0.562], ["Ga", 0.8344, 0.0005, 0.5625], ["Ga", 0.6678, 0.1665, 0.5623], ["Ga", 0.8328, 0.4998, 0.5611], ["Ga", 0.9998, 0.8335, 0.5609], ["Ga", 0.9986, 0.3319, 0.5614], ["N", 0.0, 0.5, 0.5477], ["N", 0.1667, 0.8333, 0.5477], ["N", 0.0, 0.0, 0.5477], ["N", 0.1667, 0.3333, 0.5477], ["N", 0.3333, 0.6667, 0.5477], ["N", 0.3333, 0.1667, 0.5477], ["N", 0.5, 0.5, 0.5477], ["N", 0.6667, 0.8333, 0.5477], ["N", 0.5, 0.0, 0.5477], ["N", 0.6667, 0.3333, 0.5477], ["N", 0.8333, 0.6667, 0.5477], ["N", 0.8333, 0.1667, 0.5477], ["Ga", 0.0, 0.5, 0.5045], ["Ga", 0.1667, 0.8333, 0.5045], ["Ga", 0.0, 0.0, 0.5045], ["Ga", 0.1667, 0.3333, 0.5045], ["Ga", 0.3333, 0.6667, 0.5045], ["Ga", 0.3333, 0.1667, 0.5045], ["Ga", 0.5, 0.5, 0.5045], ["Ga", 0.6667, 0.8333, 0.5045], ["Ga", 0.5, 0.0, 0.5045], ["Ga", 0.6667, 0.3333, 0.5045], ["Ga", 0.8333, 0.6667, 0.5045], ["Ga", 0.8333, 0.1667, 0.5045], ["N", 0.1667, 0.6667, 0.4904], ["N", 0.3333, 1.0, 0.4904], ["N", 0.1667, 0.1667, 0.4904], ["N", 0.3333, 0.5, 0.4904], ["N", 0.5, 0.8333, 0.4904], ["N", 0.5, 0.3333, 0.4904], ["N", 0.6667, 0.6667, 0.4904], ["N", 0.8333, 1.0, 0.4904], ["N", 0.6667, 0.1667, 0.4904], ["N", 0.8333, 0.5, 0.4904], ["N", 0.0, 0.8333, 0.4904], ["N", 1.0, 0.3333, 0.4904], ["Ga", 0.1667, 0.6667, 0.4472], ["Ga", 0.3333, 1.0, 0.4472], ["Ga", 0.1667, 0.1667, 0.4472], ["Ga", 0.3333, 0.5, 0.4472], ["Ga", 0.5, 0.8333, 0.4472], ["Ga", 0.5, 0.3333, 0.4472], ["Ga", 0.6667, 0.6667, 0.4472], ["Ga", 0.8333, 1.0, 0.4472], ["Ga", 0.6667, 0.1667, 0.4472], ["Ga", 0.8333, 0.5, 0.4472], ["Ga", 0.0, 0.8333, 0.4472], ["Ga", 1.0, 0.3333, 0.4472], ["N", 0.0, 0.5, 0.4331], ["N", 0.1667, 0.8333, 0.4331], ["N", 0.0, 0.0, 0.4331], ["N", 0.1667, 0.3333, 0.4331], ["N", 0.3333, 0.6667, 0.4331], ["N", 0.3333, 0.1667, 0.4331], ["N", 0.5, 0.5, 0.4331], ["N", 0.6667, 0.8333, 0.4331], ["N", 0.5, 0.0, 0.4331], ["N", 0.6667, 0.3333, 0.4331], ["N", 0.8333, 0.6667, 0.4331], ["N", 0.8333, 0.1667, 0.4331], ["Ga", 0.0, 0.5, 0.3899], ["Ga", 0.1667, 0.8333, 0.3899], ["Ga", 0.0, 0.0, 0.3899], ["Ga", 0.1667, 0.3333, 0.3899], ["Ga", 0.3333, 0.6667, 0.3899], ["Ga", 0.3333, 0.1667, 0.3899], ["Ga", 0.5, 0.5, 0.3899], ["Ga", 0.6667, 0.8333, 0.3899], ["Ga", 0.5, 0.0, 0.3899], ["Ga", 0.6667, 0.3333, 0.3899], ["Ga", 0.8333, 0.6667, 0.3899], ["Ga", 0.8333, 0.1667, 0.3899], ["N", 0.1667, 0.6667, 0.3758], ["N", 0.3333, 1.0, 0.3758], ["N", 0.1667, 0.1667, 0.3758], ["N", 0.3333, 0.5, 0.3758], ["N", 0.5, 0.8333, 0.3758], ["N", 0.5, 0.3333, 0.3758], ["N", 0.6667, 0.6667, 0.3758], ["N", 0.8333, 1.0, 0.3758], ["N", 0.6667, 0.1667, 0.3758], ["N", 0.8333, 0.5, 0.3758], ["N", 0.0, 0.8333, 0.3758], ["N", 1.0, 0.3333, 0.3758], ["H", 0.3333, 1.0, 0.3533], ["H", 0.1667, 0.1667, 0.3533], ["H", 0.3333, 0.5, 0.3533], ["H", 0.5, 0.8333, 0.3533], ["H", 0.6667, 0.6667, 0.3533], ["H", 0.6667, 0.1667, 0.3533], ["H", 0.8333, 0.5, 0.3533], ["H", 0.0, 0.8333, 0.3533], ["H", 1.0, 0.3333, 0.3533], ["Ga", 0.9988, 0.5034, 0.0016], ["Ga", 0.1668, 0.837, 0.0001], ["Ga", 0.0031, 0.0051, 1.0], ["Ga", 0.1687, 0.3389, 0.9998], ["Ga", 0.3279, 0.6629, 0.9989], ["Ga", 0.3378, 0.1704, 0.9989], ["Ga", 0.5038, 0.5044, 0.9987], ["Ga", 0.6699, 0.8352, 0.0004], ["Ga", 0.4971, 0.9965, 0.0002], ["Ga", 0.6647, 0.3353, 0.0003], ["Ga", 0.8315, 0.6643, 0.0002], ["Ga", 0.8318, 0.1661, 0.0027], ["N", 0.1682, 0.6721, 0.0148], ["N", 0.3341, 0.0025, 0.0141], ["N", 0.1711, 0.172, 0.0136], ["N", 0.3359, 0.502, 0.0134], ["N", 0.4983, 0.83, 0.0134], ["N", 0.498, 0.3366, 0.0142], ["N", 0.6684, 0.6691, 0.0145], ["N", 0.8357, 0.9997, 0.0151], ["N", 0.6633, 0.1658, 0.0137], ["N", 0.8309, 0.4982, 0.0153], ["N", 0.9992, 0.8356, 0.0133], ["N", 0.9998, 0.3355, 0.0147], ["Ga", 0.1676, 0.668, 0.0574], ["Ga", 0.3335, 0.0005, 0.0571], ["Ga", 0.168, 0.1678, 0.0569], ["Ga", 0.3342, 0.5004, 0.0568], ["Ga", 0.4994, 0.8324, 0.0568], ["Ga", 0.4991, 0.3338, 0.057], ["Ga", 0.6668, 0.6667, 0.0572], ["Ga", 0.8338, 0.9991, 0.0578], ["Ga", 0.6658, 0.1667, 0.0572], ["Ga", 0.8329, 0.4995, 0.0577], ["Ga", 0.9997, 0.8335, 0.0569], ["Ga", 0.0005, 0.334, 0.0575], ["N", 0.0, 0.5, 0.0714], ["N", 0.1667, 0.8333, 0.0714], ["N", 0.0, 0.0, 0.0714], ["N", 0.1667, 0.3333, 0.0714], ["N", 0.3333, 0.6667, 0.0714], ["N", 0.3333, 0.1667, 0.0714], ["N", 0.5, 0.5, 0.0714], ["N", 0.6667, 0.8333, 0.0714], ["N", 0.5, 0.0, 0.0714], ["N", 0.6667, 0.3333, 0.0714], ["N", 0.8333, 0.6667, 0.0714], ["N", 0.8333, 0.1667, 0.0714], ["Ga", 0.0, 0.5, 0.1146], ["Ga", 0.1667, 0.8333, 0.1146], ["Ga", 0.0, 0.0, 0.1146], ["Ga", 0.1667, 0.3333, 0.1146], ["Ga", 0.3333, 0.6667, 0.1146], ["Ga", 0.3333, 0.1667, 0.1146], ["Ga", 0.5, 0.5, 0.1146], ["Ga", 0.6667, 0.8333, 0.1146], ["Ga", 0.5, 0.0, 0.1146], ["Ga", 0.6667, 0.3333, 0.1146], ["Ga", 0.8333, 0.6667, 0.1146], ["Ga", 0.8333, 0.1667, 0.1146], ["N", 0.1667, 0.6667, 0.1288], ["N", 0.3333, 1.0, 0.1288], ["N", 0.1667, 0.1667, 0.1288], ["N", 0.3333, 0.5, 0.1288], ["N", 0.5, 0.8333, 0.1288], ["N", 0.5, 0.3333, 0.1288], ["N", 0.6667, 0.6667, 0.1288], ["N", 0.8333, 1.0, 0.1288], ["N", 0.6667, 0.1667, 0.1288], ["N", 0.8333, 0.5, 0.1288], ["N", 0.0, 0.8333, 0.1288], ["N", 1.0, 0.3333, 0.1288], ["Ga", 0.1667, 0.6667, 0.1719], ["Ga", 0.3333, 1.0, 0.1719], ["Ga", 0.1667, 0.1667, 0.1719], ["Ga", 0.3333, 0.5, 0.1719], ["Ga", 0.5, 0.8333, 0.1719], ["Ga", 0.5, 0.3333, 0.1719], ["Ga", 0.6667, 0.6667, 0.1719], ["Ga", 0.8333, 1.0, 0.1719], ["Ga", 0.6667, 0.1667, 0.1719], ["Ga", 0.8333, 0.5, 0.1719], ["Ga", 0.0, 0.8333, 0.1719], ["Ga", 1.0, 0.3333, 0.1719], ["N", 0.0, 0.5, 0.1861], ["N", 0.1667, 0.8333, 0.1861], ["N", 0.0, 0.0, 0.1861], ["N", 0.1667, 0.3333, 0.1861], ["N", 0.3333, 0.6667, 0.1861], ["N", 0.3333, 0.1667, 0.1861], ["N", 0.5, 0.5, 0.1861], ["N", 0.6667, 0.8333, 0.1861], ["N", 0.5, 0.0, 0.1861], ["N", 0.6667, 0.3333, 0.1861], ["N", 0.8333, 0.6667, 0.1861], ["N", 0.8333, 0.1667, 0.1861], ["Ga", 0.0, 0.5, 0.2292], ["Ga", 0.1667, 0.8333, 0.2292], ["Ga", 0.0, 0.0, 0.2292], ["Ga", 0.1667, 0.3333, 0.2292], ["Ga", 0.3333, 0.6667, 0.2292], ["Ga", 0.3333, 0.1667, 0.2292], ["Ga", 0.5, 0.5, 0.2292], ["Ga", 0.6667, 0.8333, 0.2292], ["Ga", 0.5, 0.0, 0.2292], ["Ga", 0.6667, 0.3333, 0.2292], ["Ga", 0.8333, 0.6667, 0.2292], ["Ga", 0.8333, 0.1667, 0.2292], ["N", 0.1667, 0.6667, 0.2434], ["N", 0.3333, 1.0, 0.2434], ["N", 0.1667, 0.1667, 0.2434], ["N", 0.3333, 0.5, 0.2434], ["N", 0.5, 0.8333, 0.2434], ["N", 0.5, 0.3333, 0.2434], ["N", 0.6667, 0.6667, 0.2434], ["N", 0.8333, 1.0, 0.2434], ["N", 0.6667, 0.1667, 0.2434], ["N", 0.8333, 0.5, 0.2434], ["N", 0.0, 0.8333, 0.2434], ["N", 1.0, 0.3333, 0.2434], ["H", 0.3333, 1.0, 0.2659], ["H", 0.1667, 0.1667, 0.2659], ["H", 0.3333, 0.5, 0.2659], ["H", 0.5, 0.8333, 0.2659], ["H", 0.6667, 0.6667, 0.2659], ["H", 0.6667, 0.1667, 0.2659], ["H", 0.8333, 0.5, 0.2659], ["H", 0.0, 0.8333, 0.2659], ["H", 1.0, 0.3333, 0.2659], ["O", 0.3616, 0.2244, 0.8614], ["O", 0.4705, 0.239, 0.7108], ["O", 0.8915, 0.3086, 0.8721], ["O", 0.8157, 0.5193, 0.7097], ["O", 0.609, 0.5061, 0.8522], ["O", 0.4065, 0.586, 0.7138], ["Al", 0.0043, 0.1993, 0.688], ["O", 0.6294, 0.3362, 0.9611], ["O", 0.1717, 0.0471, 0.9033], ["O", 0.9968, 0.9412, 0.6598], ["Al", 0.4876, 0.319, 0.7459], ["O", 0.6351, 0.9856, 0.8864], ["O", 0.4351, 0.0145, 0.8538], ["O", 0.3867, 0.1622, 0.6599], ["Al", 0.0605, 0.7051, 0.882], ["Al", 0.7337, 0.6025, 0.725], ["Al", 0.8381, 0.7312, 0.8918], ["O", 0.3324, 0.3153, 0.7581], ["Al", 0.6697, 0.494, 0.9377], ["O", 0.0783, 0.6988, 0.7016], ["O", 0.1868, 0.8651, 0.865], ["O", 0.5312, 0.3551, 0.9132], ["Al", 0.7817, 0.5746, 0.8327], ["O", 0.168, 0.8212, 0.6555], ["O", 0.1639, 0.7576, 0.7538], ["Al", 0.8094, 0.3374, 0.9046], ["O", 0.574, 0.8654, 0.7053], ["Al", 0.1304, 0.4971, 0.9376], ["O", 0.1411, 0.3477, 0.9593], ["O", 0.2635, 0.0524, 0.7683], ["O", 0.648, 0.2795, 0.871], ["O", 0.4936, 0.7523, 0.915], ["Al", 0.5323, 0.8072, 0.8782], ["O", 0.0137, 0.0673, 0.7593], ["O", 0.6707, 0.1611, 0.7056], ["O", 0.9661, 0.1299, 0.9101], ["O", 0.8219, 0.4937, 0.9171], ["In", 0.4077, 0.5407, 0.7593], ["O", 0.605, 0.2662, 0.7615], ["O", 0.826, 0.6334, 0.9606], ["O", 0.8864, 0.8981, 0.873], ["Al", 0.5065, 0.2034, 0.9355], ["Al", 0.3105, 0.8395, 0.8429], ["O", 0.6219, 0.7667, 0.8509], ["O", 0.8667, 0.0324, 0.7058], ["Al", 0.1739, 0.0175, 0.9425], ["O", 0.8578, 0.4654, 0.8226], ["O", 0.8563, 0.6656, 0.7556], ["Al", 0.8283, 0.8146, 0.6766], ["In", 0.6691, 0.005, 0.935], ["Al", 0.0189, 0.2231, 0.8154], ["O", 0.8184, 0.7543, 0.8183], ["O", 0.956, 0.4784, 0.7532], ["O", 0.6633, 0.185, 0.9198], ["O", 0.3645, 0.7308, 0.8628], ["Al", 0.2535, 0.6898, 0.7759], ["Al", 0.9657, 0.6361, 0.9388], ["O", 0.2633, 0.7581, 0.81], ["O", 0.446, 0.9793, 0.7407], ["O", 0.9879, 0.7708, 0.9121], ["O", 0.0852, 0.3896, 0.8319], ["Al", 0.0286, 0.2966, 0.8905], ["Al", 0.5407, 0.3522, 0.8743], ["Al", 0.6111, 0.1341, 0.7419], ["Al", 0.8015, 0.8797, 0.838], ["Al", 0.5279, 0.5922, 0.8336], ["Al", 0.906, 0.9388, 0.7328], ["O", 0.9481, 0.2424, 0.7803], ["O", 0.2006, 0.5077, 0.7687], ["Al", 0.9979, 0.1886, 0.9467], ["O", 0.281, 0.6353, 0.6614], ["O", 0.6885, 0.8402, 0.6599], ["O", 0.9654, 0.3467, 0.9235], ["O", 0.7742, 0.8563, 0.7622], ["O", 0.0548, 0.3381, 0.7154], ["Al", 0.3025, 0.1544, 0.6937], ["O", 0.4755, 0.5499, 0.6607], ["O", 0.6866, 0.0387, 0.759], ["O", 0.2955, 0.6375, 0.9582], ["O", 0.8653, 0.0388, 0.8167], ["O", 0.9819, 0.5182, 0.6569], ["Al", 0.2591, 0.2879, 0.8441], ["Al", 0.1921, 0.1563, 0.7726], ["Al", 0.84, 0.0449, 0.7757], ["O", 0.096, 0.5903, 0.8603], ["O", 0.5382, 0.5359, 0.9584], ["O", 0.3409, 0.148, 0.9573], ["Al", 0.235, 0.5443, 0.861], ["O", 0.4896, 0.9818, 0.9588], ["Al", 0.303, 0.0429, 0.8769], ["O", 0.1853, 0.2123, 0.6958], ["O", 0.113, 0.3226, 0.6572], ["O", 0.1925, 0.4513, 0.8954], ["O", 0.948, 0.8387, 0.7094], ["Al", 0.0426, 0.3793, 0.7523], ["O", 0.6948, 0.7049, 0.7029], ["O", 0.044, 0.0505, 0.959], ["O", 0.8362, 0.1347, 0.963], ["O", 0.1665, 0.8612, 0.9582], ["O", 0.6902, 0.5178, 0.7981], ["O", 0.1763, 0.2152, 0.8092], ["Al", 0.2703, 0.9389, 0.7438], ["In", 0.2692, 0.4399, 0.6863], ["Al", 0.5435, 0.6989, 0.688], ["O", 0.35, 0.4778, 0.8452], ["Al", 0.569, 0.1021, 0.8816], ["O", 0.6703, 0.8376, 0.9592], ["Al", 0.9655, 0.4373, 0.8444], ["O", 0.5808, 0.5026, 0.7443], ["O", 0.0905, 0.1974, 0.8624], ["Al", 0.8271, 0.5065, 0.6721], ["Al", 0.9915, 0.64, 0.7361], ["O", 0.6858, 0.6524, 0.9126], ["O", 0.6811, 0.3478, 0.6593], ["In", 0.3203, 0.8157, 0.9356], ["O", 0.0187, 0.5386, 0.9622], ["Al", 0.1422, 0.6601, 0.6702], ["Al", 0.7319, 0.6879, 0.7829], ["In", 0.7877, 0.4264, 0.7793], ["Al", 0.5592, 0.1898, 0.6792], ["O", 0.5547, 0.0383, 0.6605], ["Al", 0.0882, 0.8622, 0.6855], ["O", 0.4246, 0.7434, 0.7631], ["O", 0.8464, 0.1474, 0.6619], ["Al", 0.5366, 0.8811, 0.7423], ["O", 0.8295, 0.6611, 0.658], ["O", 0.8872, 0.6485, 0.8647], ["O", 0.1327, 0.6584, 0.9158], ["O", 0.5484, 0.633, 0.796], ["Al", 0.5795, 0.6856, 0.937], ["O", 0.4125, 0.0545, 0.9077], ["Al", 0.0302, 0.051, 0.8868], ["Al", 0.6961, 0.0254, 0.6846], ["O", 0.2288, 0.9829, 0.7078]]}, "definitions": "The barrier for holes is the channel's valence edge less the insulator's, and that for electrons is the insulator's conduction edge less the channel's. By our own rule, the glass's valence edge passes over one filled level for every 20 anions, which in oxides usually puts it 0.2 to 0.7 eV under the highest, and with nitrogen can put it further. Its conduction edge passes over up to as many empty levels that are spread over fewer than ten atoms.", "run_times": ["r²SCAN and HSE06 on the channel's crystal (4 atoms): 11 s on 16 vCPUs (Intel Xeon).", "melt, quench and vibrations of the glass with PET-MAD, 6 runs (125 atoms): 2,133 to 3,824 s each on 4 vCPUs (AMD EPYC, Intel Xeon).", "r²SCAN relaxation of the glass in the DFT code, 6 runs (125 atoms): 81 to 755 s each on 16 vCPUs (AMD EPYC, Intel Xeon).", "levels of the glass in the DFT code, once with HSE06 and twice with dielectric-dependent PBE0, 6 runs (125 atoms): 150 to 313 s each on 16 vCPUs (AMD EPYC, Intel Xeon).", "melt and quench of the insulator on the channel with PET-MAD, 10 runs (302 atoms): 1,565 to 1,977 s each on 16 vCPUs (AMD EPYC).", "r²SCAN relaxation of the stack in the DFT code, 10 runs (392 atoms): 258 to 489 s each on 16 vCPUs (AMD EPYC, Intel Xeon)."]}